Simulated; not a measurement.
{"formula": "C6N3S2F8", "space_group": "P-1", "property": "electric field gradients and quadrupole couplings", "method": {"name": "r²SCAN+rVV10", "program": "dft", "known_error": "In our tests on 74 crystals, 83 quadrupole couplings of various elements lay typically 10% from the measured ones, and within 25% four times in five, though small ones can be far off."}, "notes": ["The gradients are for atoms at rest. Vzz is the tensor's principal value of largest size. A coupling is the size of eQVzz/h, for the isotope's tabulated quadrupole moment Q (Stone, IAEA, INDC(NDS)-0833, 2021). A site's number counts its element's sites in the structure's order."], "caution": "Some of these results are doubtful; see the notes after them.", "structure": {"cell": {"a": 5.704, "b": 7.995, "c": 11.453, "alpha": 111.59, "beta": 99.37, "gamma": 91.15}, "sites": [["C", "2i", 0.0542, 0.1297, 0.2114], ["C", "2i", 0.1784, 0.2577, 0.4464], ["C", "2i", 0.219, 0.1094, 0.3187], ["C", "2i", 0.2945, 0.3956, 0.6972], ["C", "2i", 0.3282, 0.2467, 0.5688], ["C", "2i", 0.4262, 0.3566, 0.8098], ["N", "2i", 0.0778, 0.8468, 0.8672], ["N", "2i", 0.3017, 0.2727, 0.8634], ["N", "2i", 0.3435, 0.5909, 0.1525], ["S", "2i", 0.214, 0.6555, 0.0403], ["S", "2i", 0.4609, 0.2278, 0.978], ["F", "2i", 0.0552, 0.7617, 0.5512], ["F", "2i", 0.0601, 0.4003, 0.7008], ["F", "2i", 0.1742, 0.9453, 0.3209], ["F", "2i", 0.2312, 0.4192, 0.4413], ["F", "2i", 0.2692, 0.0853, 0.5735], ["F", "2i", 0.3792, 0.5566, 0.7005], ["F", "2i", 0.4452, 0.1263, 0.3024], ["F", "2i", 0.4403, 0.7424, 0.4399]], "relaxed_in": "r²SCAN+rVV10", "starting_structure": "a measured one from the Crystallography Open Database"}, "values": {"sites": {"C1": {"Vzz_1e21_V_per_m2": -2.94, "asymmetry": 0.01}, "C2": {"Vzz_1e21_V_per_m2": -3.72, "asymmetry": 0.88}, "C3": {"Vzz_1e21_V_per_m2": -3.36, "asymmetry": 0.71}, "C4": {"Vzz_1e21_V_per_m2": -3.9, "asymmetry": 0.82}, "C5": {"Vzz_1e21_V_per_m2": -3.89, "asymmetry": 0.86}, "C6": {"Vzz_1e21_V_per_m2": -1.2, "asymmetry": 0.62}, "N1": {"Vzz_1e21_V_per_m2": -8.98, "asymmetry": 0.01, "Vzz_axis": "towards a neighbouring C", "isotope": "14N", "quadrupole_coupling_size_MHz": 4.44, "highest_NQR_line_MHz": 3.34}, "N2": {"Vzz_1e21_V_per_m2": -6.67, "asymmetry": 0.73, "Vzz_axis": "at 47° to its shortest bond (to C)", "isotope": "14N", "quadrupole_coupling_size_MHz": 3.29, "highest_NQR_line_MHz": 3.08}, "N3": {"Vzz_1e21_V_per_m2": -6.64, "asymmetry": 0.73, "Vzz_axis": "at 47° to its shortest bond (to C)", "isotope": "14N", "quadrupole_coupling_size_MHz": 3.28, "highest_NQR_line_MHz": 3.06}, "S1": {"Vzz_1e21_V_per_m2": 22.1, "asymmetry": 0.91, "isotope": "33S", "quadrupole_coupling_size_MHz": 37.1, "highest_NQR_line_MHz": 21.0}, "S2": {"Vzz_1e21_V_per_m2": 21.3, "asymmetry": 0.87, "isotope": "33S", "quadrupole_coupling_size_MHz": 35.7, "highest_NQR_line_MHz": 20.0}, "F1": {"Vzz_1e21_V_per_m2": 28.5, "asymmetry": 0.07}, "F2": {"Vzz_1e21_V_per_m2": 28.6, "asymmetry": 0.1}, "F3": {"Vzz_1e21_V_per_m2": 29.3, "asymmetry": 0.1}, "F4": {"Vzz_1e21_V_per_m2": 28.3, "asymmetry": 0.07}, "F5": {"Vzz_1e21_V_per_m2": 28.2, "asymmetry": 0.1}, "F6": {"Vzz_1e21_V_per_m2": 28.5, "asymmetry": 0.08}, "F7": {"Vzz_1e21_V_per_m2": 29.3, "asymmetry": 0.08}, "F8": {"Vzz_1e21_V_per_m2": 28.4, "asymmetry": 0.08}}}, "ground_state": {"method": "r²SCAN+rVV10", "program": "dft", "energy_above_hull_meV_per_atom": 307, "magnetic_order": "none"}, "notes_on_the_results": {"notes": ["By Löwdin's projections, N1's p orbital along the axis of Vzz holds 1.50 electrons, and the two across it 1.06 each on average; N2's p orbital along the axis of Vzz holds 1.54 electrons, and the two across it 1.20 each on average; N3's p orbital along the axis of Vzz holds 1.54 electrons, and the two across it 1.20 each on average. These counts move charge from anions to cations, so they compare only between sites with like neighbours, and to about 0.03 electron. In our tests such counts followed large changes of a gradient, but not always those of about 10%.", "Where the asymmetry is near 1, Vzz's sign and axis say little.", "The remaining notes are on the crystal's structure and ground state.", "Its volume ends 7% smaller than in the measured structure from which it began. The calculation leaves out thermal and zero-point expansion.", "In our tests on crystals of molecules, so narrow a gap in r²SCAN+rVV10 was typically 25 to 40% narrower than HSE06's, which may itself be too narrow."]}, "run_times": {"this_property": ["r²SCAN+rVV10 single point with electric field gradients (38 atoms, 84 k-points): 33 s on 16 vCPUs (Intel Xeon).", "r²SCAN+rVV10 single point (38 atoms, 84 k-points): 50 s on 16 vCPUs (Intel Xeon).", "Together these used 22 vCPU-minutes."]}}